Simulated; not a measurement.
{"formula": "GaS", "space_group": "R-3m", "property": "point defect", "of": {"defect": "Ga vacancy"}, "method": {"name": "r²SCAN+rVV10 supercell at one k-point, searched from several starting structures in PBEsol, corrected for its size, and set against HSE06's band edges", "program": "VASP 6.6.1, with our DFT code for the band edges and the permittivity, and pydefect 0.10.1 for the correction", "known_error": "This sort of defect wasn't checked systematically, but donors' levels deeper than 0.1 eV were 0.4 eV from measured ones on average, and anion vacancies' 0.6 eV; formation energies were 0.5 eV off for Schottky and Frenkel pairs, nearly all in halides, and a like calculation of neutral oxygen vacancies was 0.8 eV off."}, "notes": ["Charges from +3 to −3 were calculated, in a supercell of 48 atoms whose images lie 10.8 Å apart. There, at one mean-value k-point, away from Γ, VASP relaxed 23 defect structures with PBEsol, and then, with r²SCAN+rVV10, the best at each charge that the defect held. A relaxation stops, often at its first step in the second functional, once it is predicted to gain under 4 meV more in the first or 8 meV in the second, and that gain is counted. One that runs out of steps may have up to 50 meV left. The size correction (after Kumagai and Oba) uses a static permittivity of 5.4 to 9.5 by axis.", "Two or more of the vacancy's holes can bond the anions around it in many ways, and the search began from few of those. In our tests on cations' vacancies a wider one lowered some states by over 1 eV, and changed the stable charges of 25 of 38, mostly by adding a positive one low in the gap. So at the charges that hold that many holes the energy may be too high, and a stable charge or a level may be missing or wrong.", "The remaining notes are on the crystal's structure and ground state.", "A real form can lie above another if it is made at high pressure or temperature. DFT can also misrank two forms, as r²SCAN puts rutile above anatase, and hcp Co above bcc.", "The gap in r²SCAN+rVV10 is typically 20 to 30% too narrow, by our tests."], "caution": "Some of these results are doubtful; see the notes after them.", "structure": {"cell": {"a": 3.588, "c": 23.256}, "sites": [["Ga", "6c", 0, 0, 0.0523], ["S", "6c", 0, 0, 0.2351]], "relaxed_in": "r²SCAN+rVV10", "starting_structure": "a calculated one from the Materials Project"}, "values": {"host_band_gap_eV": 2.42, "stable_charges": [0, -1, -3], "further_charges_may_be_stable": true, "transition_levels": [{"charges": "0/-1", "above_valence_band_eV": 0.1, "below_conduction_band_eV": 2.32, "kind": "shallow acceptor"}, {"charges": "-1/-3", "above_valence_band_eV": 2.06, "below_conduction_band_eV": 0.35}], "formation_energy_with_fermi_level_at_valence_band_top_eV": {"+1": 3.21, "0": 2.49, "-1": 2.59, "-2": 4.7, "-3": 6.72}, "formation_energy_with_fermi_level_in_mid_gap_eV": 1.39, "growth_for_these_energies": {"favours_the_defect": "most", "chemical_potentials_from_elements_at_0_K_eV": {"Ga": -0.53}, "in_equilibrium_with": ["solid Ga₂S₃ from the Materials Project"]}, "opposite_growth": {"chemical_potentials_from_elements_at_0_K_eV": {"Ga": 0.0}, "in_equilibrium_with": ["elemental Ga"], "adds_to_formation_energy_eV": 0.53}, "capture_of_a_carrier": {"charge_before": -3, "captures": "hole", "zero_phonon_line_eV": 2.02, "relaxation_energy_eV": 0.46, "mean_phonon_energy_meV": 15, "huang_rhys_factor": 29.6, "classical_barrier_to_nonradiative_capture_eV": 1.34, "emission_peak_if_radiative_eV": 1.57, "emission_width_at_300_K_eV": 0.37}}, "ground_state": {"method": "r²SCAN+rVV10", "program": "our DFT code", "energy_above_hull_meV_per_atom": 6, "magnetic_order": "none"}, "notes_on_the_results": {"notes": ["Aligned by the mean electrostatic potential, HSE06's valence-band top lies 0.29 eV below r²SCAN+rVV10's, and its conduction-band bottom 0.18 eV above r²SCAN+rVV10's, whose gap is 1.95 eV with the supercell's settings. Unless it is said below, a deep level stays put while those edges move, so its depth changes by that edge's shift.", "The level (0/−1) is shallow: no deeper state of its hole was found by a search that began in PBEsol, and a hydrogen-like model with a calculated band mass of 0.48 free-electron masses binds it by roughly 0.1 eV. The level (−1/−3) takes more than one electron at once, but there the charge −2 lies 0.04 eV higher, so near that a negative U isn't shown.", "At a charge of −1, one Ga atom nearby moves 1.2 Å, to lie between two empty sites, and then has 6 S at 2.56 to 2.61 Å. At a charge of −3, its 3 nearest S (at first 2.33 Å away) move by under 0.05 Å on average, and its nearest Ga (at first 2.43 Å away) moves about 0.9 Å inwards.", "At a charge of +1 it or the atoms near it can rearrange, but the best such structure that was found misses being stable by 0.72 eV where it comes nearest: one S atom nearby moves 2.0 Å, into the empty site, and then has 1 S at 2.11 Å and 1 Ga at 2.37 Å.", "At a charge of −3 the defect can capture a hole from the valence-band top, which frees 2.02 eV. The atoms then move, by 5.6 amu^½ Å in mass-weighted distance, and give 0.46 eV to phonons, so the emission peaks at 1.57 eV. Of that relaxation, 0.05 eV is the correction for the cell's size, mostly for the ions' polarisation beyond it. The motion and its forces are only those within the cell. By the forces that set off that motion, the phonons' mean energy is 15 meV, and so the Huang–Rhys factor is 30. That makes the band 0.20 eV wide at half its height in the cold, and 0.37 eV at 300 K. The two states' parabolas cross 1.3 eV up, which is the classical barrier to capture without light. Any error in HSE06's gap passes into these energies. This capture is at the level (−2/−3), 2.02 eV above the valence-band top and 0.39 eV below the conduction-band bottom. That isn't among the levels above, since the state at a charge of −2 misses being stable by 0.04 eV where it comes nearest. In that state, with one unpaired electron and 41% of the atoms' spin on one Ga, one Ga atom nearby moves 1.2 Å, to lie between two empty sites, and then has 6 S at 2.75 to 2.81 Å. Stiff modes rule the phonons' mean energy, so the Huang–Rhys factor is a lower bound. In our tests in GaN, this method's emission peaks were 0.15 to 0.9 eV too low.", "With the Fermi level at the valence-band top, the formation energy is 3.84 eV at a charge of +3 and 2.99 eV at +2. By these runs those charges are never stable, and in a larger cell the defect may not keep them.", "With the Fermi level less than 0.18 eV below the conduction-band bottom its energy is below zero, so it would form until it had pushed the Fermi level back.", "The size correction reaches 2.6 eV, so the energy at a charge of −3 is less sure. Only the nearest neighbours are listed, so longer bonds may be left out. HSE06 often makes so wide a gap too narrow, by a few tenths of an eV or, in the widest, by over 2 eV, so levels may lie further from one edge or both than is given, and one just inside the true gap may be missed. The edges' error also passes into the formation energies of charged states, and of those with a shallow or localised carrier.", "The remaining notes are on the crystal's structure and ground state.", "The crystal lies 6 meV per atom above another structure of this formula, a measured one (COD 9008966) in space group P6_3/mmc."]}, "run_times": {"this_property": ["Our DFT code, r²SCAN single point, 2 runs (4 atoms): 3 s (100 k-points) and 9 s (512 k-points) on 4 vCPUs (Intel Xeon).", "Our DFT code, r²SCAN single point with band energies, 3 runs (4 atoms): from 3 s (100 k-points, bands at 25 k-points) to 5 s (100 k-points, bands at 94 k-points) on 4 vCPUs, summing to 11 s.", "Our DFT code, HSE06 single point with band energies (4 atoms, 100 k-points, bands at 2 k-points): 8 s on 16 vCPUs (AMD EPYC).", "Our DFT code, r²SCAN DFPT Γ-point phonons, permittivity and Born charges with their ground state (4 atoms, 242 k-points, 512-point k-mesh for the density and further k-points of its own for the field's response): 44 s on 4 vCPUs (Intel Xeon 6975P-C).", "pydefect, finite-size charge corrections, 28 runs: 1 to 3 s each on 4 vCPUs, summing to 59 s.", "Its runs, timed or not, include those on the perfect crystal, and any on an element, but not those behind its hull of competing phases."]}}